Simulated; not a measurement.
{"formula": "In2Se2S", "space_group": "I4_1md", "property": "Pockels effect", "method": {"name": "r²SCAN perturbation theory for χ⁽²⁾, the Raman tensors and the Born charges, and r²SCAN+rVV10 finite displacements for the vibrations at Γ, in a clamped cell at 0 K and at low optical frequency", "program": "The DFT code, with our own scripts for combining those by Veithen, Gonze and Ghosez's formula", "known_error": "In our tests on ten bulk crystals with gaps over 1.5 eV in r²SCAN, a main entry was typically 16% from the measured one and 0.6 to 1.3 times it, but three or four times off against films of AlN and GaN, and other entries were rougher."}, "notes": ["r is in Voigt's notation, with x, y and z along a, b and c. Symmetry gives the entries that aren't listed, and all change sign in the inverted crystal.", "Each largest value is over all polarisations of the light and directions of the field. The field's sense, which isn't given, is the one that makes r positive, and its parts' signs follow that.", "A field E changes the refractive index n by −n³rE/2.", "The remaining notes are on the crystal's structure and ground state.", "The gap in r²SCAN+rVV10 is typically 20 to 30% too narrow, by our tests."], "structure": {"cell": {"a": 7.421, "c": 11.952}, "sites": [["In", "8b", 0, 0.2388, 0], ["Se", "8b", 0, 0.24, 0.2171], ["S", "4a", 0, 0, 0.6297]], "relaxed_in": "r²SCAN+rVV10", "starting_structure": "a calculated one from the Alexandria database"}, "values": {"largest_r_pm_per_V": 2.53, "largest_n3r_pm_per_V": 26.5, "largest_n3r_over_the_permittivity_along_the_field_pm_per_V": 3.74, "of_the_largest_r": {"light_polarised": "along c", "field": "along c", "electrons_part_pm_per_V": 1.85, "ions_part_pm_per_V": 0.67, "clamped_permittivity_along_the_field": 7.07, "vibrations_that_give_most": [{"frequency_cm-1": 192, "part_pm_per_V": -1.52, "kinetic_energy": "62% on Se and 29% on In"}, {"frequency_cm-1": 200, "part_pm_per_V": 1.07, "kinetic_energy": "73% on Se and 18% on In"}, {"frequency_cm-1": 107, "part_pm_per_V": 0.73, "kinetic_energy": "64% on In, 26% on Se and 10% on S"}]}, "r_pm_per_V": {"r33": -2.53, "r13": 0.81, "r51": -0.2}, "electrons_parts_pm_per_V": {"r33": -1.85, "r13": 0.74, "r51": 0.77}, "ions_parts_pm_per_V": {"r33": -0.67, "r13": 0.07, "r51": -0.97}, "refractive_indices_for_light_polarised": {"across c": 2.235, "along c": 2.188}}, "ground_state": {"method": "r²SCAN+rVV10", "program": "dft", "energy_above_hull_meV_per_atom": 86, "magnetic_order": "none"}, "notes_on_the_results": {"notes": ["The electrons' response keeps r²SCAN's own gap, which is about 1.9 eV on its k-mesh, though a mesh can miss the band edges. The cell is clamped, as above its acoustic resonances, so the part that a piezoelectric strain adds is left out.", "The product n³r is largest for about the same light and field as r.", "The ratio of n³r to the clamped permittivity along the field is largest for about the same light and field as r."]}, "run_times": {"this_property": ["r²SCAN DFPT Raman tensors and χ⁽²⁾ with their ground state (10 atoms, 3×3×3 k-mesh, 6×6×6 k-mesh for the density and further k-points of its own for the field's response): 3.5 min on 16 vCPUs (AMD EPYC).", "r²SCAN+rVV10 finite-difference Γ-point phonons with their ground state (10 atoms, 75 k-points): 1.7 min on 16 vCPUs (Intel Xeon).", "r²SCAN DFPT permittivity and Born charges with their ground state (10 atoms, 75 k-points, further k-points of its own for the field's response): 24 s on 16 vCPUs (AMD EPYC).", "Together these used 89 vCPU-minutes."]}}